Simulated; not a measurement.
{"material": "amorphous La₅₀Zr₅₀ oxynitride with 30% N", "nominal_atomic_percent": {"La": 19.83, "N": 18.1, "O": 42.24, "Zr": 19.83}, "how_its_cells_were_made": "The learned potential PET-MAD-S 1.6 cooled 6 melts of about 100 atoms (starting temperature 4100 to 4400 K) at 90 to 98 K/ps, with its pressure corrected to DFT's, to 45% of their starting temperature, and then to 300 K in a few ps. VASP, in r²SCAN+rVV10 without spin, then relaxed each glass's atoms and volume at 0 K. Springs kept the hot anions from pairing. So fast a quench leaves more disorder than a real glass has, and the composition may really crystallise or unmix.", "cell": "Number 2 of 6. One cell's values scatter about the glass's.", "atoms_in_the_cell": {"La": 20, "N": 18, "O": 43, "Zr": 20}, "structure": {"method": "A learned potential's quench, last relaxed in r²SCAN+rVV10 by our DFT code.", "cubic_cell_side_angstrom": 11.58, "positions_angstrom": {"La": [[9.63, 4.61, 5.15], [8.16, 8.02, 10.71], [1.08, 0.33, 5.57], [5.53, 5.27, 11.54], [2.28, 9.88, 8.59], [10.85, 1.75, 2.76], [6.78, 4.27, 8.14], [11.44, 7.83, 11.39], [9.51, 3.12, 10.63], [6.75, 2.13, 1.9], [6.11, 8.66, 2.32], [7.0, 0.05, 7.65], [3.21, 10.98, 1.67], [10.42, 11.19, 9.12], [9.34, 10.75, 1.23], [1.81, 4.4, 10.98], [3.07, 6.33, 8.0], [5.15, 3.86, 4.8], [3.64, 8.94, 5.27], [10.01, 8.66, 6.85]], "N": [[3.16, 4.38, 3.52], [2.1, 7.77, 3.88], [3.54, 11.34, 6.3], [8.69, 1.37, 8.74], [8.32, 9.58, 3.39], [4.85, 0.4, 9.25], [11.06, 8.38, 4.59], [4.34, 9.49, 11.53], [8.35, 6.43, 3.98], [1.44, 6.14, 1.12], [0.33, 5.25, 3.97], [2.75, 1.4, 0.47], [2.97, 2.68, 9.15], [6.9, 9.53, 9.22], [5.43, 2.07, 6.44], [1.44, 2.09, 3.75], [9.32, 4.17, 8.21], [4.66, 1.84, 3.3]], "O": [[11.5, 1.28, 7.65], [7.25, 9.83, 0.49], [4.27, 8.52, 7.86], [7.29, 4.7, 5.84], [5.66, 0.78, 0.32], [2.09, 10.53, 3.95], [11.49, 3.53, 6.34], [2.29, 2.38, 6.48], [0.6, 11.44, 1.57], [9.98, 7.49, 9.06], [0.54, 3.29, 1.22], [9.92, 9.61, 10.84], [9.08, 10.81, 6.61], [1.0, 11.22, 10.11], [1.87, 7.99, 6.78], [0.26, 2.58, 10.04], [7.51, 7.97, 6.7], [7.81, 3.94, 0.55], [1.78, 8.06, 9.99], [8.46, 0.88, 2.8], [6.54, 4.28, 2.94], [0.21, 10.08, 7.58], [9.17, 1.98, 5.37], [1.09, 4.95, 8.63], [1.87, 8.93, 1.26], [2.35, 5.41, 6.01], [5.33, 7.42, 4.33], [4.78, 10.32, 3.5], [5.76, 3.43, 10.05], [5.42, 6.07, 7.06], [4.28, 6.96, 1.53], [6.77, 11.43, 5.27], [10.2, 1.2, 0.22], [3.65, 6.14, 10.41], [9.67, 3.98, 2.74], [10.78, 6.36, 6.61], [10.79, 11.35, 4.1], [10.84, 5.31, 10.68], [3.93, 3.71, 0.62], [7.17, 6.82, 1.06], [10.72, 8.94, 1.83], [9.91, 6.47, 1.6], [6.69, 6.47, 9.54]], "Zr": [[9.56, 7.99, 3.28], [1.16, 2.92, 8.16], [4.93, 0.41, 4.8], [2.77, 6.24, 2.71], [0.82, 1.04, 11.49], [8.12, 5.3, 2.11], [11.4, 5.08, 2.0], [3.91, 1.43, 7.58], [10.68, 5.65, 8.6], [6.12, 7.91, 8.21], [2.96, 2.66, 2.36], [8.73, 11.3, 4.58], [9.76, 2.26, 7.24], [1.55, 3.78, 4.97], [0.78, 9.34, 3.08], [3.13, 7.85, 11.57], [4.33, 2.01, 10.64], [5.78, 10.64, 10.71], [0.87, 6.89, 5.34], [6.83, 6.65, 5.36]]}}, "density": {"method": "The volume that VASP's r²SCAN+rVV10 gave after the learned potential's quench.", "known_error": "It was 4% from the measured density (root mean square) in 45 oxide glasses and dense films.", "g_per_cm3": 5.93}, "thermal_conductivity": {"method": "Calculated by the harmonic theory of Allen and Feldman, in r²SCAN+rVV10 without spin, by our plane-wave PAW DFT code. That relaxed the cell's atoms again at its volume, to 0.003 eV/Å, and found its force constants by perturbation theory, at 500 eV and Γ. They were interpolated to 4×4×4 wavevectors, with the long-ranged forces of the Born charges. A mode's diffusivity sums its couplings to the others by the heat flux, and we gave that sum's delta function a Gaussian's standard deviation of 0.93 meV, which is four spacings of the lower half of the modes. The modes have Bose–Einstein statistics, and the structure is frozen at every temperature. Anharmonicity, the long free paths of sound waves, any electrons' heat and a film's interfaces are left out.", "known_error": "It usually reads low, and it failed its check on films. For about 55 bulk oxide glasses at room temperature, it gave a median 0.8 of the measured value, and 0.65 to 1.1 for eight in ten. About a quarter of those were measured as diffusivities, which we multiplied by our own heat capacities. For 19 oxide and nitride films the median was 0.8 too, but that range was 0.5 to 1.6, and it predicted the changes between one laboratory's films no better than assuming none. In–Zn and In–Ga–Zn oxides read 0.45 to 0.75, and no oxide of Hf or Zr could be checked. Other temperatures are nearly unchecked, and the cold values can be much lower still, as Si₃N₄'s was at 100 K.", "at_300_k_w_per_m_k": 0.806, "along_x_y_and_z_at_300_k_w_per_m_k": [0.779, 0.807, 0.832], "by_temperature_w_per_m_k": {"100 K": 0.425, "150 K": 0.578, "200 K": 0.685, "250 K": 0.757, "300 K": 0.806, "400 K": 0.865, "500 K": 0.896, "600 K": 0.915}}, "dielectric_response": {"method": "Perturbation theory in r²SCAN+rVV10 by our DFT code, on a shifted 2×2×2 mesh, with the ions' part from the harmonic modes at Γ. One soft mode can dominate that part in a cell.", "known_error": "These weren't themselves checked against measurements. In 356 oxide cells both constants were a median 2% above those of a method in VASP, whose static constant erred by about 25% against measured oxides. That one was 1.6 to 1.8 times too high for five of nine films with much La or Zr, and only 0.4 to 0.6 of the four highest measured constants, those of Nb₂O₅, SrTa₂O₆, LaLuO₃ and a bismuth borate.", "electronic_dielectric_constant": 5.28, "static_dielectric_constant": 30.1, "mean_born_charges_e": {"La": 4.22, "N": -3.31, "O": -2.75, "Zr": 4.66}}, "run_times": ["r²SCAN+rVV10 relaxation, perturbation theory with a field and Allen–Feldman sums in our DFT code (101 atoms): 769 s on 16 vCPUs (AMD EPYC)."]}